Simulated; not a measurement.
{"formula": "C12H18F12FeN6Sb2", "space_group": "R-3", "property": "Mössbauer parameters", "of": {"nucleus": "121Sb"}, "method": {"name": "r²SCAN+rVV10", "program": "dft", "known_error": "In our tests its isomer shifts missed 16 measured ones by 0.5 mm/s on average, and its quadrupole couplings missed 83 measured ones of various elements, three of them Sb's, by 10% in the median."}, "notes": ["The parameters are for atoms at rest. Velocities are for the γ ray of 37.13 keV. The coupling is eQVzz, for the ground level's tabulated quadrupole moment Q of −543 mb (Stone, IAEA, INDC(NDS)-0833, 2021).", "The isomer shift is against InSb, from the density at the nucleus by a straight line that is fitted to the measured shifts of 16 sites. In our tests that line put InSb itself at +0.47 mm/s, and not at zero. How well it ranks similar crystals hasn't been tested.", "Spin–orbit coupling is left out, which can move the gradients at and beside Sb. In our tests it moved some heavy elements' by next to nothing, and Bi's in Bi₂Se₃ by over half.", "The remaining notes are on the crystal's structure and ground state.", "In a crystal of molecules, the gap in r²SCAN+rVV10 was typically 35 to 45% narrower than by G₀W₀ in our tests."], "caution": "The crystal's structure or ground state is in some doubt; see the notes after the results.", "structure": {"cell": {"a": 10.726, "c": 17.559}, "sites": [["Fe", "3a", 0, 0, 0], ["Sb", "6c", 0, 0, 0.3333], ["C", "18f", 0.005, 0.2387, 0.9032], ["C", "18f", 0.0093, 0.353, 0.8584], ["N", "18f", 0.0023, 0.1469, 0.9383], ["H", "18f", -0.0112, 0.6619, 0.5348], ["H", "18f", 0.0038, 0.22, 0.1994], ["H", "18f", 0.0405, 0.7829, 0.4565], ["F", "18f", -0.0047, 0.1419, 0.3953], ["F", "18f", -0.0003, 0.1437, 0.7295]], "relaxed_in": "r²SCAN+rVV10", "starting_structure": "a measured one from the Crystallography Open Database"}, "values": {"sites": {"Sb": {"isomer_shift_mm_per_s": 9.94, "quadrupole_coupling_mm_per_s": 0.12, "Vzz_1e21_V_per_m2": -0.28, "asymmetry": 0, "Vzz_axis": "along c"}}}, "ground_state": {"method": "r²SCAN+rVV10", "program": "dft", "energy_above_hull_meV_per_atom": 231, "magnetic_order": "none"}, "notes_on_the_results": {"notes": ["By Löwdin's projections, Sb's valence shell holds 0.87 s and 1.46 p electrons, of which the p orbital along the axis of Vzz holds 0.49 electrons, and the two across it 0.48 each on average. These counts move charge from anions to cations, so they compare only between sites with like neighbours, and to about 0.03 electron. In our tests an imbalance of under 0.2 electron followed the gradient poorly. In a few test crystals an s electron was worth about −19 mm/s of shift, and a p electron +1.", "The remaining notes are on the crystal's structure and ground state.", "Its volume ends 9% smaller than in the measured structure from which it began. The calculation leaves out thermal and zero-point expansion.", "An atom of Fe has a shortest bond of 1.90 Å, against 2.15 in the starting structure. So it may have ended in a lower spin state than the real crystal's, and then the structure, moments and gap aren't the real one's."]}, "run_times": {"this_property": ["r²SCAN+rVV10 single point with electric field gradients (51 atoms, 81 k-points): 13 s on 16 vCPUs (Intel Xeon).", "r²SCAN+rVV10 single point (51 atoms, 81 k-points): 26 s on 16 vCPUs (Intel Xeon).", "Together these used 10 vCPU-minutes."]}}